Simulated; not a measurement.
{"material": "amorphous SiO₂/largely crystalline HfO₂ with an oxide layer of 75% Yb and 25% Be", "family": "dipole layers between amorphous silica and largely crystalline hafnia", "design": {"dopant": "Be", "codopant": "Yb", "share": 75}, "added_cations_1e14_per_cm2": {"Be": 1.81, "Yb": 5.44}, "method": "Learned potentials made this structure. NEP89 quenched the two films, and PET-MAD relaxed them, and then, with every mass set to 25 u, melted the middle of the stack at 5000 K, held it at 3200 K for 4.5 ps, cooled it to 1400 K in 9 ps and then to 100 K, and relaxed it. r²SCAN in VASP at 420 eV (PAW, Γ point, dipole correction) then relaxed it for up to 12 steps, towards 0.12 eV/Å. Atoms tagged 0 stayed where the potentials put them, and those tagged 2 moved as one body. A threshold shift is the vacuum step of a blank, which is the same stack with a layer of HfO₂, less this stack's. The learned potential is poor for open 4f shells, so it melted Lu in place of Yb, and only the DFT relaxation tells the two apart. There Yb is trivalent, with its 4f electrons held in the core, so their levels are left out of the gap. Our DFT code has no PAW file of Eu, Gd or Yb with 4f in the core, so VASP calculated these cells. The undoped ones are our DFT code's.", "check_against_measurements": "This method missed its check: for six elements, differences between mean shifts were 0.32 V off, where 0.25 was allowed and predicting no change gives 0.44. That supports a large change's direction, and not its size. The other quantities are unchecked. No measured shift was compared for Be. No measured shift was compared for Yb.", "limits": "There is no silicon channel, gate metal or fixed charge, and the layer was put at the interface by hand. The potentials have no explicit long-range electrostatics. PET-MAD's energies favour large dipoles more than r²SCAN's do, so it probably exaggerates differences between layers. The slab's free faces can set its gap. The melt's height is fixed by an assumed volume for each oxide, which the added thickness mostly repeats.", "note": "This is one small glass. Its step scatters from glass to glass by 0.6 to 1.2 V, depending on the layer, so only the mean of many is a prediction. A state's shares are of its weight inside VASP's PAW spheres, and another division would give other shares.", "zero_of_the_shifts": "The blank only adds HfO₂ to HfO₂, which should shift nothing, yet its vacuum step lies 0.26 ± 0.05 V from that of the stack with no layer, for an unknown cause. So the zero of these shifts is unsure by about that much, and those from the blank were mostly more negative than the measured ones.", "threshold_shift_of_all_cells_V": {"mean": -0.31, "standard_error": 0.082, "cells": 125, "mean_from_the_stack_with_no_layer": -0.051}, "r2SCAN": {"vacuum_step_hafnia_less_silica_eV": -0.963, "slab_gap_eV": 4.038, "highest_filled_state_shares": {"O": 0.94, "Si": 0.0, "Hf": 0.0, "Be": 0.0, "Yb": 0.06}, "lowest_empty_state_shares": {"O": 0.13, "Si": 0.0, "Hf": 0.77, "Be": 0.0, "Yb": 0.09}, "threshold_shift_V": -0.677, "largest_force_left_eV_per_angstrom": 0.165, "dopants": {"Be": {"effective_coordination_number": 3.22, "oxygen_bond_angstrom": 1.602, "share_of_its_oxygens_on_Si": 0.14, "share_of_its_oxygens_on_Hf": 0.86}, "Yb": {"effective_coordination_number": 4.52, "oxygen_bond_angstrom": 2.168, "share_of_its_oxygens_on_Si": 0.74, "share_of_its_oxygens_on_Hf": 0.43}}, "Si_O_Si_bridges": 38, "oxygens_on_one_Si": 20, "O_O_bonds": 0}, "HSE06_on_that_structure": {"slab_gap_eV": 5.083}, "structure_from_the_learned_potentials": {"cell_angstrom": [10.5, 10.5, 29.0], "elements": "O O Si O Si O Si O O O O Si O Si O O Si O O O O O O Si O O O O Si O O O Si Si Si O O Si O O Si O Si O O Si Si O O Si O Si Si O Si Si O O O O O O O O O O O Si O O Si Si O O Hf Hf O O O Hf Hf O O O O Hf Hf O Hf O Hf Hf O O O O O O O Hf Hf O O O O O O O O O Hf Hf O O O Hf Hf O O Hf O Hf O O O O Hf O Hf Hf O Hf Hf O O O O O Hf O Hf O O O Be O Yb Yb Yb O O O O O O Be Yb O O Yb O Yb O", "tags": "0000110011101101010100000011000010000101101100111010111101000110010010101112212211121221222121112122111121111221121212222122211122211222121212211111111111111111111", "positions_angstrom": [[2.664, 7.051, 7.594], [5.564, 3.476, 8.065], [6.219, 0.589, 7.095], [2.446, 10.055, 9.005], [3.805, 4.311, 11.855], [0.414, 10.05, 10.336], [6.163, 3.412, 6.564], [1.375, 8.033, 5.561], [7.459, 6.136, 12.444], [6.446, 6.537, 10.011], [7.686, 7.115, 15.875], [8.824, 4.387, 7.383], [4.608, 5.834, 11.994], [6.43, 9.634, 11.939], [7.292, 1.156, 8.207], [2.972, 5.357, 15.309], [5.41, 6.345, 6.071], [3.972, 7.167, 9.91], [6.736, 7.254, 5.762], [0.036, 1.322, 12.243], [0.376, 8.959, 7.812], [8.032, 5.595, 8.062], [9.531, 3.603, 8.623], [0.558, 3.048, 8.645], [3.46, 4.846, 8.643], [6.916, 9.828, 6.36], [2.215, 4.58, 11.76], [6.541, 0.084, 10.624], [0.179, 8.973, 6.214], [4.008, 6.889, 5.377], [3.392, 2.081, 8.665], [5.607, 4.732, 5.747], [1.529, 5.869, 14.763], [7.649, 8.38, 6.553], [3.836, 6.4, 8.521], [9.908, 4.815, 6.242], [5.872, 1.86, 6.098], [1.271, 1.973, 16.18], [5.21, 6.528, 7.67], [1.292, 7.677, 9.99], [10.446, 1.035, 10.698], [7.77, 8.082, 8.163], [5.198, 6.973, 10.936], [8.879, 7.012, 10.336], [9.162, 8.438, 5.915], [3.307, 0.58, 8.043], [7.798, 6.802, 9.121], [8.981, 1.046, 10.072], [9.808, 7.341, 12.806], [0.934, 4.253, 6.136], [9.981, 4.673, 11.509], [4.21, 3.451, 8.929], [7.418, 1.313, 9.872], [5.579, 5.52, 14.906], [1.142, 9.094, 9.26], [6.681, 5.803, 16.058], [0.987, 2.714, 5.515], [4.426, 3.566, 10.56], [1.383, 4.032, 7.666], [1.86, 5.415, 5.503], [4.829, 0.07, 7.791], [0.81, 2.463, 10.16], [7.116, 2.731, 10.558], [2.594, 0.757, 6.588], [7.766, 3.491, 6.583], [5.985, 10.362, 13.281], [0.278, 0.039, 5.708], [2.464, 6.873, 5.974], [5.325, 8.326, 11.82], [0.528, 1.597, 7.896], [8.43, 7.304, 11.927], [1.073, 1.298, 6.367], [4.914, 4.093, 17.192], [0.808, 6.892, 15.833], [4.545, 5.29, 18.89], [2.541, 8.807, 23.202], [1.071, 8.81, 21.809], [7.292, 9.738, 16.12], [9.042, 8.818, 21.602], [2.543, 1.805, 23.202], [8.782, 5.317, 19.451], [2.818, 8.01, 17.81], [0.142, 7.219, 19.866], [1.396, 0.058, 23.623], [10.217, 5.468, 17.983], [2.542, 5.303, 23.2], [10.459, 3.556, 22.086], [2.693, 10.434, 19.138], [7.796, 5.309, 23.186], [3.84, 7.056, 23.572], [5.205, 7.058, 22.096], [3.934, 8.906, 19.49], [3.839, 0.056, 23.577], [5.412, 1.532, 18.064], [2.522, 5.434, 18.593], [5.098, 9.01, 17.746], [9.042, 1.808, 21.604], [4.122, 3.596, 13.265], [1.074, 5.306, 21.803], [5.203, 0.057, 22.099], [1.14, 3.961, 18.686], [4.856, 7.05, 19.875], [5.065, 10.457, 20.059], [8.058, 9.845, 18.449], [3.788, 8.811, 21.616], [0.648, 3.36, 16.859], [10.183, 8.618, 17.589], [4.738, 3.578, 19.892], [8.031, 7.233, 19.053], [6.318, 8.809, 21.803], [5.206, 3.556, 22.096], [9.396, 3.456, 15.411], [0.315, 2.018, 14.873], [6.32, 1.806, 21.81], [2.087, 2.266, 19.018], [10.461, 7.058, 22.085], [6.632, 2.863, 17.373], [9.093, 7.061, 23.554], [6.649, 0.055, 23.621], [7.795, 8.809, 23.188], [9.046, 5.31, 21.601], [9.412, 8.891, 19.554], [1.395, 3.558, 23.623], [9.091, 0.06, 23.565], [3.792, 1.804, 21.616], [7.658, 4.492, 16.142], [9.229, 0.038, 16.756], [0.091, 10.484, 19.801], [7.797, 1.806, 23.192], [10.457, 0.06, 22.089], [3.84, 3.553, 23.572], [6.959, 8.294, 17.573], [4.012, 1.624, 19.473], [6.32, 5.309, 21.802], [6.65, 3.561, 23.617], [1.398, 7.055, 23.618], [7.375, 4.128, 18.83], [9.09, 3.559, 23.557], [0.981, 7.123, 17.927], [3.792, 5.304, 21.616], [4.255, 3.571, 15.284], [1.074, 1.809, 21.807], [6.651, 7.059, 23.616], [8.786, 3.303, 13.61], [1.298, 0.65, 18.874], [10.188, 3.796, 19.961], [0.549, 3.256, 12.648], [7.995, 4.135, 11.859], [4.168, 6.896, 14.05], [2.837, 2.197, 15.841], [7.823, 8.801, 12.078], [0.399, 4.754, 14.442], [5.922, 6.372, 17.428], [9.755, 9.769, 15.106], [2.01, 6.768, 13.471], [3.947, 8.443, 16.811], [0.854, 6.369, 11.517], [0.767, 0.784, 17.215], [5.733, 2.232, 15.48], [5.592, 0.044, 15.264], [8.463, 1.983, 16.627], [9.539, 7.813, 14.888], [4.276, 8.597, 15.321]]}, "structure_after_r2SCAN": {"cell_angstrom": [10.5, 10.5, 29.0], "elements": "O O Si O Si O Si O O O O Si O Si O O Si O O O O O O Si O O O O Si O O O Si Si Si O O Si O O Si O Si O O Si Si O O Si O Si Si O Si Si O O O O O O O O O O O Si O O Si Si O O Hf Hf O O O Hf Hf O O O O Hf Hf O Hf O Hf Hf O O O O O O O Hf Hf O O O O O O O O O Hf Hf O O O Hf Hf O O Hf O Hf O O O O Hf O Hf Hf O Hf Hf O O O O O Hf O Hf O O O Be O Yb Yb Yb O O O O O O Be Yb O O Yb O Yb O", "tags": "0000110011101101010100000011000010000101101100111010111101000110010010101112212211121221222121112122111121111221121212222122211122211222121212211111111111111111111", "positions_angstrom": [[2.664, 7.051, 7.594], [5.564, 3.476, 8.065], [6.219, 0.589, 7.095], [2.446, 10.055, 9.005], [4.088, 4.35, 11.858], [0.434, 9.996, 10.35], [6.163, 3.412, 6.564], [1.375, 8.033, 5.561], [7.783, 6.147, 12.41], [6.542, 6.588, 10.005], [8.239, 7.476, 15.662], [8.824, 4.387, 7.383], [4.828, 5.882, 11.943], [6.604, 9.686, 11.924], [7.292, 1.156, 8.207], [3.421, 5.584, 15.079], [5.41, 6.345, 6.071], [4.033, 7.195, 9.9], [6.736, 7.254, 5.762], [0.105, 1.314, 12.218], [0.376, 8.959, 7.812], [8.032, 5.595, 8.062], [9.531, 3.603, 8.623], [0.558, 3.048, 8.645], [3.46, 4.846, 8.643], [6.916, 9.828, 6.36], [2.491, 4.571, 11.854], [6.635, 0.102, 10.592], [0.179, 8.973, 6.214], [4.008, 6.889, 5.377], [3.392, 2.081, 8.665], [5.607, 4.732, 5.747], [1.986, 6.146, 14.575], [7.649, 8.38, 6.553], [3.836, 6.4, 8.521], [9.908, 4.815, 6.242], [5.872, 1.86, 6.098], [1.837, 2.344, 15.973], [5.21, 6.528, 7.67], [1.388, 7.65, 9.934], [10.496, 1.0, 10.682], [7.77, 8.082, 8.163], [5.295, 7.038, 10.884], [9.008, 7.046, 10.25], [9.162, 8.438, 5.915], [3.307, 0.58, 8.043], [7.877, 6.814, 9.107], [9.06, 1.047, 10.001], [10.093, 7.496, 12.643], [0.934, 4.253, 6.136], [10.268, 4.718, 11.391], [4.21, 3.451, 8.929], [7.494, 1.338, 9.847], [6.027, 5.92, 14.757], [1.164, 9.071, 9.247], [7.202, 6.186, 15.846], [0.987, 2.714, 5.515], [4.545, 3.566, 10.523], [1.383, 4.032, 7.666], [1.86, 5.415, 5.503], [4.829, 0.07, 7.791], [0.872, 2.446, 10.145], [7.25, 2.758, 10.549], [2.594, 0.757, 6.588], [7.766, 3.491, 6.583], [6.251, 10.46, 13.26], [0.278, 0.039, 5.708], [2.464, 6.873, 5.974], [5.461, 8.366, 11.837], [0.528, 1.597, 7.896], [8.667, 7.357, 11.854], [1.073, 1.298, 6.367], [5.512, 4.483, 17.031], [1.377, 7.248, 15.642], [5.159, 5.715, 18.701], [3.234, 9.25, 22.932], [1.764, 9.254, 21.539], [7.867, 10.09, 15.92], [9.735, 9.262, 21.332], [3.236, 2.249, 22.932], [9.439, 5.72, 19.214], [3.41, 8.41, 17.664], [0.788, 7.651, 19.624], [2.089, 0.502, 23.353], [10.845, 5.878, 17.75], [3.235, 5.747, 22.93], [11.152, 4.0, 21.816], [3.329, 10.868, 18.909], [8.489, 5.752, 22.916], [4.533, 7.499, 23.302], [5.898, 7.501, 21.826], [4.575, 9.352, 19.256], [4.532, 0.5, 23.307], [5.986, 1.884, 17.789], [3.161, 5.83, 18.358], [5.7, 9.426, 17.476], [9.735, 2.251, 21.334], [4.623, 3.661, 13.196], [1.767, 5.749, 21.533], [5.896, 0.501, 21.829], [1.769, 4.38, 18.408], [5.525, 7.507, 19.631], [5.708, 10.895, 19.803], [8.662, 10.225, 18.223], [4.481, 9.255, 21.346], [1.19, 3.73, 16.629], [10.791, 9.023, 17.354], [5.436, 3.982, 19.647], [8.682, 7.629, 18.824], [7.011, 9.252, 21.533], [5.899, 4.0, 21.826], [9.891, 3.833, 15.264], [0.902, 2.398, 14.648], [7.013, 2.249, 21.54], [2.736, 2.708, 18.728], [11.154, 7.501, 21.815], [7.22, 3.245, 17.189], [9.786, 7.504, 23.284], [7.342, 0.499, 23.351], [8.488, 9.252, 22.918], [9.739, 5.753, 21.331], [10.036, 9.301, 19.306], [2.088, 4.001, 23.353], [9.784, 0.504, 23.295], [4.485, 2.248, 21.346], [8.175, 4.866, 15.911], [9.795, 0.411, 16.525], [0.73, 10.884, 19.558], [8.49, 2.25, 22.922], [11.15, 0.504, 21.819], [4.533, 3.996, 23.302], [7.56, 8.664, 17.367], [4.629, 2.054, 19.228], [7.013, 5.752, 21.532], [7.344, 4.004, 23.347], [2.091, 7.498, 23.348], [8.07, 4.512, 18.588], [9.783, 4.003, 23.287], [1.587, 7.539, 17.702], [4.485, 5.747, 21.346], [4.813, 3.907, 15.162], [1.767, 2.252, 21.537], [7.344, 7.503, 23.346], [9.218, 3.467, 13.532], [1.914, 1.027, 18.622], [10.87, 4.231, 19.725], [0.805, 3.225, 12.525], [8.291, 4.172, 11.775], [4.587, 7.257, 13.874], [3.42, 2.534, 15.711], [7.976, 8.819, 12.02], [0.755, 5.141, 14.253], [6.502, 6.767, 17.243], [10.319, 10.122, 14.893], [2.423, 7.039, 13.27], [4.504, 8.792, 16.638], [1.125, 6.367, 11.508], [1.326, 1.16, 17.001], [6.327, 2.612, 15.315], [6.065, 0.383, 15.258], [9.035, 2.355, 16.466], [10.094, 8.159, 14.678], [4.734, 8.894, 15.16]]}, "run_times": ["melt and quench of 2 cells with the learned potential PET-MAD, 64 runs (163 atoms): 3,358 to 9,322 s each on 4 vCPUs (AMD EPYC).", "r²SCAN relaxation in VASP, 128 runs (163 atoms): 1,114 to 22,033 s each on 16 vCPUs (AMD EPYC, Intel Xeon).", "HSE06 single point in VASP, 4 runs (163 atoms): 1,211 to 2,397 s each on 16 vCPUs (AMD EPYC, Intel Xeon)."]}